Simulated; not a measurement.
{"formula": "NaFe2(SO3)2(OH)·H2O", "space_group": "P-1", "property": "refractive index and optical absorption", "method": {"name": "r²SCAN+U+rVV10 by independent particles, moved to HSE06's gap, without excitons, local fields, phonons or spin–orbit coupling", "program": "dft", "known_error": "We have no test on magnets, and in our tests on 54 other crystals with direct gaps over 1.2 eV, it missed the refractive index measured below the gap by 3% on average."}, "notes": ["In a magnet one shift for all transitions is crude, and those within an ion's own shell, which colour many such crystals, are missing. Local fields would lower the index and the absorption most for light polarised perpendicular to its layers. In our tests on four layered semiconductors, that index less the one within the layers was 0.2 to 0.6 too high, so a large birefringence may be half the real one, and a small one many times too small or of the wrong sign.", "The onsets share the error of HSE06's gap. In our tests on 44 magnetic insulators of 3d metals, HSE06 missed the measured gap, mostly an edge of absorption, by 0.7 eV on average, and was usually too wide.", "Coordinates of k are in the reciprocal axes of the conventional cell.", "The remaining notes are on the crystal's structure and ground state.", "In our tests on oxides, the gap in r²SCAN with a U missed measured ones by 0.5 eV on average, and was about as often too wide as too narrow.", "r²SCAN+U+rVV10 can choose the wrong magnetic order, or give one to a crystal that really has none."], "caution": "Some of these results are doubtful; see the notes after them.", "structure": {"cell": {"a": 6.304, "b": 7.754, "c": 8.967, "alpha": 101.59, "beta": 109.39, "gamma": 111.32}, "sites": [["Na", "2i", 0.0756, 0.1849, 0.4177], ["Fe", "1a", 0, 0, 0], ["Fe", "1d", 0.5, 0, 0], ["Fe", "2i", 0.3156, 0.8302, 0.309], ["H", "2i", 0.0574, 0.5567, 0.7694], ["H", "2i", 0.1056, 0.7124, 0.9924], ["H", "2i", 0.1948, 0.4449, 0.233], ["S", "2i", 0.2563, 0.2546, 0.8005], ["S", "2i", 0.4323, 0.6897, 0.6474], ["O", "2i", 0.0118, 0.8373, 0.3482], ["O", "2i", 0.0831, 0.5063, 0.2026], ["O", "2i", 0.2032, 0.8518, 0.0683], ["O", "2i", 0.2351, 0.0771, 0.8624], ["O", "2i", 0.2907, 0.2571, 0.2421], ["O", "2i", 0.3208, 0.7345, 0.7694], ["O", "2i", 0.4166, 0.2591, 0.7055], ["O", "2i", 0.4592, 0.8535, 0.5706]], "relaxed_in": "r²SCAN+U+rVV10 (U = 2.5 eV on Fe)", "starting_structure": "a calculated one from the Materials Project"}, "values": {"refractive_index_at_long_wavelengths": 1.72, "electronic_permittivity": 2.97, "refractive_index_at_589_nm": 1.75, "refractive_index_at_589_nm_by_polarisation": {"at 47° from b": 1.68, "at 28° from c": 1.78, "at 10° from a": 1.79}, "birefringence_at_long_wavelengths": 0.098, "birefringence_at_589_nm": 0.106, "abbe_number": 40, "onset_of_direct_absorption_at_1_per_μm_eV": 4.9, "onset_above_band_gap_eV": 1.41, "onset_of_direct_absorption_at_10_per_μm_eV": 5.96, "direct_absorption_at_589_nm_per_μm": 0, "efficiency_of_an_ideal_solar_cell_0.5_μm_thick_by_direct_absorption_percent": 0.0}, "ground_state": {"method": "r²SCAN+U+rVV10", "program": "dft", "energy_above_hull_meV_per_atom": 73, "magnetic_order": "ferrimagnetic"}, "notes_on_the_results": {"notes": ["Every transition is moved up by 0.57 eV, which makes the least direct gap 3.80 eV, as in HSE06. The band gap in HSE06 is 3.49 eV, and without a phonon or the flip of a spin nothing is absorbed between the two.", "The transition across r²SCAN+U+rVV10's least direct gap, at the zone-boundary point k = (0, 0.5, −0.5), is forbidden or nearly so: its Kane energy 2|p|²/m is under 0.01 eV. The first transition at that point whose mean Kane energy is 1 eV or more lies 2.81 eV higher.", "Direct absorption that is under 1 per μm, but can still matter in a thick piece, begins at the least direct gap of 3.80 eV.", "Some polarisation reaches 1 per μm at 4.10 eV, but from 4.39 to 4.62 eV none does, and only at 5.04 eV do they all. The first polarisation lies at 15° from a and the last at 50° from b, 83° apart. In between, the strongest absorption falls back to 0.36 per μm, at 4.52 eV.", "Up to 11 eV, the mean ε₂, smoothed, has a peak of 3.0 at 7.4 eV.", "A weaker band lies below the main absorption, and the onset at 1 per μm may be either's.", "The remaining notes are on the crystal's structure and ground state.", "One compound that might be among its lowest competing phases, Fe₇S₈ (from the Materials Project, space group P3_121, with 45 atoms in its primitive cell), went uncalculated, so the energy above the hull may be too low.", "Its opposed Fe moments are equal, as in an antiferromagnet, and it counts as ferrimagnetic only because no symmetry relates their sites."]}, "run_times": {"this_property": ["HSE06 single point with band energies (32 atoms, 24 k-points, bands at 4 k-points, spin-polarised): 2.3 min on 16 vCPUs (AMD EPYC).", "r²SCAN+U+rVV10 single point with independent-particle optics, 2 runs (32 atoms, 120 k-points, spin-polarised): 3.8 min (1 k-point for the optics, 67 empty bands) and 22 min (104 empty bands) on 16 vCPUs (AMD EPYC).", "Together these used 7.6 vCPU-hours."]}}